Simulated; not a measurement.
{"material": "amorphous SiO₂/largely crystalline HfO₂ with an oxide layer of 75% Mo and 25% Ti", "family": "dipole layers between amorphous silica and largely crystalline hafnia", "design": {"dopant": "Mo", "codopant": "Ti", "share": 25}, "added_cations_1e14_per_cm2": {"Mo": 5.44, "Ti": 1.81}, "method": "Learned potentials made this structure. NEP89 quenched the two films, and PET-MAD relaxed them, and then, with every mass set to 25 u, melted the middle of the stack at 5000 K, held it at 3200 K for 4.5 ps, cooled it to 1400 K in 9 ps and then to 100 K, and relaxed it. r²SCAN at 500 eV (PAW, Γ point, dipole correction) then relaxed it for up to 12 steps, towards 0.12 eV/Å. Atoms tagged 0 stayed where the potentials put them, and those tagged 2 moved as one body. The undoped stacks' and crystalline oxides' values were calculated beforehand in the DFT code, with the same PAW files. A threshold shift is the vacuum step of a blank, which is the same stack with a layer of HfO₂, less this stack's.", "check_against_measurements": "This method missed its check: for six elements, differences between mean shifts were 0.32 V off, where 0.25 was allowed and predicting no change gives 0.44. That supports a large change's direction, and not its size. The other quantities are unchecked. No measured shift was compared for Mo. Measured with Ti alone, in other stacks: about +0.25 V for 1 nm of its oxide (Maeng et al., Applied Physics Letters 96, 082905, 2010).", "limits": "There is no silicon channel, gate metal or fixed charge, and the layer was put at the interface by hand. The potentials have no explicit long-range electrostatics. PET-MAD's energies favour large dipoles more than r²SCAN's do, so it probably exaggerates differences between layers. The slab's free faces can set its gap. The melt's height is fixed by an assumed volume for each oxide, which the added thickness mostly repeats.", "note": "This is one small glass. Its step scatters from glass to glass by 0.6 to 1.2 V, depending on the layer, so only the mean of many is a prediction. A state's shares are as the DFT code divides it among the atoms, and another division would give other shares.", "zero_of_the_shifts": "The blank only adds HfO₂ to HfO₂, which should shift nothing, yet its vacuum step lies 0.26 ± 0.05 V from that of the stack with no layer, for an unknown cause. So the zero of these shifts is unsure by about that much, and those from the blank were mostly more negative than the measured ones.", "threshold_shift_of_all_cells_V": {"mean": -0.298, "standard_error": 0.073, "cells": 119, "mean_from_the_stack_with_no_layer": -0.015}, "r2SCAN": {"vacuum_step_hafnia_less_silica_eV": -0.856, "slab_gap_eV": 2.572, "highest_filled_state_shares": {"O": 0.95, "Si": 0.0, "Hf": 0.04, "Mo": 0.0, "Ti": 0.01}, "lowest_empty_state_shares": {"O": 0.37, "Si": 0.01, "Hf": 0.03, "Mo": 0.52, "Ti": 0.07}, "threshold_shift_V": -0.77, "largest_force_left_eV_per_angstrom": 0.113, "dopants": {"Mo": {"effective_coordination_number": 3.9, "oxygen_bond_angstrom": 1.786, "share_of_its_oxygens_on_Si": 0.12, "share_of_its_oxygens_on_Hf": 0.6}, "Ti": {"effective_coordination_number": 4.59, "oxygen_bond_angstrom": 1.895, "share_of_its_oxygens_on_Si": 0.09, "share_of_its_oxygens_on_Hf": 0.73}}, "Si_O_Si_bridges": 45, "oxygens_on_one_Si": 6, "O_O_bonds": 0}, "structure_from_the_learned_potentials": {"cell_angstrom": [10.5, 10.5, 30.0], "elements": "O Si O O O O O O O O O O O Si Si Si O O Si Si O O O O Si Si O Si Si O Si O Si O O O O Si O Si Si O O O Si O O O O O Si O O O O O O O Si O Si O Si O O Si Si Si Si O O O O Hf O O O Hf O O O Hf O O Hf O O Hf Hf O O Hf O O O O Hf O O O O Hf Hf O Hf O Hf Hf O Hf O O O Hf O O Hf O O Hf O O O Hf Hf O Hf O O O O Hf Hf O O Hf O O O O O Hf O O O Mo O O O O O O O O O O O Mo O Ti O Mo Mo O O O Mo O O Mo Ti O O O", "tags": "100110001110111100110010000011100110110001111101011010011110000111001100121121222111221122211111122121222221211212221121221121112212211221112221111111111111111111111111111111", "positions_angstrom": [[9.328, 6.812, 11.835], [8.002, 7.991, 5.892], [7.133, 3.147, 7.263], [7.86, 6.615, 9.338], [0.86, 5.627, 10.364], [8.863, 3.274, 5.355], [6.727, 7.056, 5.505], [1.797, 2.548, 8.342], [1.1, 9.146, 10.749], [3.543, 8.483, 17.458], [2.868, 7.195, 10.504], [3.029, 1.208, 6.428], [10.329, 8.629, 13.4], [7.528, 10.07, 11.262], [8.976, 3.483, 13.041], [1.317, 7.936, 13.595], [7.755, 9.486, 5.23], [6.931, 1.698, 5.006], [4.727, 4.484, 11.088], [2.602, 8.665, 11.137], [6.109, 5.636, 7.638], [7.339, 0.576, 7.366], [0.316, 2.636, 10.403], [2.779, 5.827, 8.244], [5.842, 5.8, 6.051], [6.678, 1.872, 8.133], [9.803, 2.257, 7.811], [6.895, 0.259, 5.808], [4.99, 9.202, 9.388], [1.175, 6.438, 12.918], [0.132, 5.862, 11.816], [10.271, 7.116, 8.023], [10.006, 3.238, 6.492], [2.534, 8.642, 12.753], [5.241, 2.954, 11.262], [5.298, 10.439, 5.81], [5.813, 5.341, 10.271], [6.718, 2.28, 11.235], [10.113, 4.796, 6.938], [2.876, 5.554, 6.644], [8.895, 7.682, 8.681], [7.119, 2.102, 9.662], [7.742, 3.251, 12.028], [6.465, 9.736, 9.995], [8.897, 7.877, 13.022], [9.078, 0.198, 11.031], [8.03, 8.326, 7.477], [3.284, 4.569, 10.391], [1.516, 6.285, 6.059], [3.623, 5.847, 17.499], [10.277, 9.898, 10.23], [4.183, 9.732, 7.976], [6.754, 0.833, 11.952], [0.881, 2.665, 5.843], [4.234, 6.1, 5.92], [9.296, 8.734, 9.755], [1.731, 0.481, 16.297], [3.876, 9.494, 10.553], [2.401, 5.816, 9.828], [3.01, 3.944, 6.45], [10.464, 6.344, 6.599], [6.355, 4.455, 5.236], [4.367, 0.51, 7.013], [10.089, 4.402, 12.277], [0.382, 0.361, 9.091], [6.281, 6.338, 9.082], [2.219, 2.569, 6.762], [7.271, 3.165, 5.65], [0.421, 1.954, 8.932], [5.323, 7.644, 9.097], [9.401, 7.14, 5.593], [5.075, 1.674, 7.916], [9.248, 4.11, 19.381], [9.145, 10.139, 24.566], [0.243, 1.99, 21.315], [7.616, 2.916, 17.301], [5.645, 8.675, 23.173], [9.212, 5.642, 20.941], [2.145, 0.898, 22.986], [2.146, 3.424, 23.174], [7.396, 0.932, 24.942], [4.031, 4.092, 18.691], [3.858, 2.618, 17.323], [5.658, 5.465, 18.733], [7.394, 7.557, 23.462], [3.894, 6.183, 24.934], [1.376, 9.8, 20.836], [5.687, 1.384, 20.72], [2.146, 10.14, 24.567], [3.896, 8.991, 24.994], [9.143, 0.893, 22.983], [5.559, 6.278, 20.832], [7.277, 4.99, 20.736], [5.708, 2.897, 19.378], [7.664, 9.329, 15.505], [7.47, 2.143, 21.352], [8.201, 7.332, 16.331], [3.896, 0.933, 24.937], [2.146, 8.673, 23.175], [2.905, 5.032, 15.007], [5.646, 6.149, 22.981], [2.208, 5.918, 20.78], [3.895, 2.308, 23.467], [9.145, 3.418, 23.178], [5.645, 4.892, 24.563], [7.392, 3.743, 24.992], [3.894, 7.559, 23.464], [7.32, 4.229, 18.75], [7.394, 8.991, 24.989], [1.445, 7.821, 17.057], [5.599, 7.845, 19.334], [0.397, 3.74, 24.992], [1.67, 7.083, 19.067], [5.646, 10.142, 24.566], [9.147, 8.67, 23.174], [0.393, 6.181, 24.942], [0.513, 3.156, 19.606], [3.795, 7.259, 21.362], [9.149, 6.142, 22.982], [0.195, 8.348, 19.797], [2.14, 6.147, 22.984], [3.896, 3.742, 24.992], [0.602, 2.624, 17.464], [8.976, 0.863, 20.862], [0.395, 7.553, 23.468], [0.641, 9.441, 18.027], [3.506, 1.264, 16.028], [2.104, 4.315, 19.197], [0.396, 8.99, 24.994], [7.395, 6.184, 24.934], [4.548, 5.024, 12.632], [2.145, 4.891, 24.566], [7.394, 2.305, 23.468], [2.074, 1.511, 19.418], [7.24, 7.511, 21.327], [0.396, 2.305, 23.466], [5.645, 3.425, 23.172], [3.819, 2.084, 21.404], [7.844, 8.479, 18.037], [9.169, 7.025, 19.566], [5.648, 0.899, 22.985], [9.145, 4.89, 24.566], [0.393, 0.93, 24.938], [4.954, 10.479, 15.681], [5.894, 7.349, 16.444], [4.773, 7.248, 17.747], [7.013, 1.862, 15.072], [9.829, 1.211, 19.065], [5.534, 4.264, 15.173], [9.165, 9.426, 20.537], [0.495, 7.217, 21.417], [1.79, 7.929, 15.123], [8.342, 7.123, 14.323], [6.79, 0.509, 17.613], [4.022, 4.877, 20.643], [7.665, 5.366, 16.883], [0.524, 4.688, 21.075], [0.972, 2.425, 12.148], [2.148, 3.55, 12.73], [7.336, 3.759, 15.778], [7.771, 8.848, 12.303], [6.763, 0.291, 15.945], [0.216, 0.891, 17.355], [4.054, 10.339, 20.389], [3.691, 2.352, 14.386], [6.957, 10.396, 20.239], [4.041, 4.13, 14.187], [10.13, 7.189, 16.761], [8.564, 4.062, 14.46], [2.552, 0.624, 20.854], [7.532, 8.631, 19.757], [1.743, 0.932, 12.186], [9.957, 2.157, 13.219], [9.426, 0.742, 16.289]]}, "structure_after_r2SCAN": {"cell_angstrom": [10.5, 10.5, 30.0], "elements": "O Si O O O O O O O O O O O Si Si Si O O Si Si O O O O Si Si O Si Si O Si O Si O O O O Si O Si Si O O O Si O O O O O Si O O O O O O O Si O Si O Si O O Si Si Si Si O O O O Hf O O O Hf O O O Hf O O Hf O O Hf Hf O O Hf O O O O Hf O O O O Hf Hf O Hf O Hf Hf O Hf O O O Hf O O Hf O O Hf O O O Hf Hf O Hf O O O O Hf Hf O O Hf O O O O O Hf O O O Mo O O O O O O O O O O O Mo O Ti O Mo Mo O O O Mo O O Mo Ti O O O", "tags": "100110001110111100110010000011100110110001111101011010011110000111001100121121222111221122211111122121222221211212221121221121112212211221112221111111111111111111111111111111", "positions_angstrom": [[9.248, 6.809, 11.756], [8.002, 7.991, 5.892], [7.133, 3.147, 7.263], [7.863, 6.611, 9.327], [0.824, 5.619, 10.335], [8.863, 3.274, 5.355], [6.727, 7.056, 5.505], [1.797, 2.548, 8.342], [1.093, 9.179, 10.729], [3.165, 8.649, 17.305], [2.83, 7.198, 10.497], [3.029, 1.208, 6.428], [10.21, 8.667, 13.266], [7.488, 10.109, 11.201], [8.918, 3.522, 13.065], [1.19, 7.98, 13.535], [7.755, 9.486, 5.23], [6.931, 1.698, 5.006], [4.697, 4.505, 11.073], [2.58, 8.669, 11.134], [6.109, 5.636, 7.638], [7.339, 0.576, 7.366], [0.292, 2.658, 10.392], [2.779, 5.827, 8.244], [5.842, 5.8, 6.051], [6.678, 1.872, 8.133], [9.803, 2.257, 7.811], [6.895, 0.259, 5.808], [4.977, 9.206, 9.38], [1.08, 6.481, 12.866], [0.061, 5.875, 11.768], [10.271, 7.116, 8.023], [10.006, 3.238, 6.492], [2.463, 8.657, 12.746], [5.212, 2.977, 11.264], [5.298, 10.439, 5.81], [5.805, 5.341, 10.263], [6.686, 2.305, 11.228], [10.113, 4.796, 6.938], [2.876, 5.554, 6.644], [8.895, 7.682, 8.681], [7.103, 2.128, 9.659], [7.721, 3.254, 12.02], [6.438, 9.801, 9.925], [8.789, 7.888, 12.92], [9.048, 0.224, 10.992], [8.03, 8.326, 7.477], [3.267, 4.562, 10.347], [1.516, 6.285, 6.059], [3.176, 5.994, 17.391], [10.263, 9.918, 10.219], [4.183, 9.732, 7.976], [6.714, 0.849, 11.922], [0.881, 2.665, 5.843], [4.234, 6.1, 5.92], [9.299, 8.747, 9.735], [1.384, 0.671, 16.228], [3.869, 9.478, 10.556], [2.373, 5.814, 9.819], [3.01, 3.944, 6.45], [10.464, 6.344, 6.599], [6.355, 4.455, 5.236], [4.367, 0.51, 7.013], [10.02, 4.426, 12.263], [0.381, 0.376, 9.086], [6.281, 6.34, 9.083], [2.219, 2.569, 6.762], [7.271, 3.165, 5.65], [0.418, 1.965, 8.93], [5.334, 7.652, 9.109], [9.401, 7.14, 5.593], [5.075, 1.674, 7.916], [8.805, 4.294, 19.268], [8.69, 10.317, 24.432], [-0.214, 2.18, 21.186], [7.208, 3.035, 17.216], [5.19, 8.854, 23.038], [8.787, 5.83, 20.808], [1.69, 1.077, 22.852], [1.69, 3.602, 23.04], [6.94, 1.111, 24.808], [3.595, 4.261, 18.567], [3.49, 2.734, 17.254], [5.246, 5.621, 18.573], [6.939, 7.735, 23.328], [3.438, 6.362, 24.799], [0.87, 10.019, 20.745], [5.238, 1.536, 20.604], [1.69, 10.319, 24.433], [3.441, 9.17, 24.859], [8.688, 1.071, 22.849], [5.122, 6.459, 20.698], [6.839, 5.187, 20.608], [5.278, 3.057, 19.269], [7.361, 9.408, 15.31], [7.017, 2.308, 21.217], [7.847, 7.455, 16.195], [3.44, 1.111, 24.803], [1.69, 8.852, 23.041], [2.691, 5.204, 14.886], [5.19, 6.328, 22.847], [1.774, 6.087, 20.658], [3.44, 2.486, 23.332], [8.69, 3.597, 23.043], [5.19, 5.071, 24.428], [6.937, 3.921, 24.858], [3.438, 7.738, 23.33], [6.879, 4.373, 18.646], [6.939, 9.169, 24.855], [1.071, 7.983, 16.997], [5.166, 7.986, 19.162], [-0.059, 3.918, 24.858], [1.236, 7.261, 18.974], [5.191, 10.32, 24.432], [8.691, 8.848, 23.04], [-0.063, 6.359, 24.808], [0.066, 3.341, 19.477], [3.354, 7.435, 21.228], [8.693, 6.321, 22.847], [-0.241, 8.557, 19.699], [1.684, 6.326, 22.849], [3.44, 3.921, 24.858], [0.128, 2.831, 17.333], [8.536, 1.045, 20.732], [-0.061, 7.732, 23.333], [0.235, 9.615, 17.926], [3.197, 1.352, 15.989], [1.677, 4.47, 19.09], [-0.06, 9.168, 24.86], [6.939, 6.362, 24.8], [4.461, 5.08, 12.586], [1.689, 5.07, 24.431], [6.939, 2.484, 23.334], [1.601, 1.676, 19.265], [6.777, 7.72, 21.19], [-0.06, 2.483, 23.332], [5.19, 3.604, 23.038], [3.352, 2.273, 21.254], [7.407, 8.608, 17.882], [8.729, 7.231, 19.452], [5.192, 1.078, 22.851], [8.69, 5.069, 24.432], [-0.062, 1.109, 24.804], [4.656, 10.595, 15.55], [5.512, 7.433, 16.295], [4.369, 7.379, 17.587], [6.779, 1.961, 14.909], [9.39, 1.369, 18.927], [5.274, 4.314, 15.116], [8.698, 9.617, 20.393], [0.04, 7.387, 21.286], [1.544, 7.999, 15.084], [8.176, 7.171, 14.21], [6.568, 0.635, 17.403], [3.603, 5.062, 20.504], [7.331, 5.477, 16.763], [0.085, 4.863, 20.948], [0.917, 2.489, 12.143], [2.082, 3.679, 12.645], [7.083, 3.868, 15.684], [7.681, 8.848, 12.184], [6.468, 0.387, 15.745], [-0.159, 1.079, 17.244], [3.57, 10.506, 20.257], [3.374, 2.457, 14.37], [6.476, 10.566, 20.061], [3.788, 4.222, 14.105], [9.754, 7.358, 16.674], [8.456, 4.112, 14.459], [2.09, 0.818, 20.727], [7.097, 8.806, 19.603], [1.729, 1.02, 12.176], [9.938, 2.22, 13.253], [9.113, 0.856, 16.119]]}, "run_times": ["melt and quench of 2 cells with the learned potential PET-MAD, 64 runs (174 atoms): 2,381 to 6,620 s each on 4 vCPUs (AMD EPYC, Intel Xeon).", "r²SCAN relaxation, 127 runs (174 atoms): 99 to 1,526 s each on 16 vCPUs (AMD EPYC, Intel Xeon).", "HSE06 single point, 4 runs (174 atoms): 614 to 946 s each on 16 vCPUs (AMD EPYC, Intel Xeon)."]}